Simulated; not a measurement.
{"formula": "Y4IrSeS2", "space_group": "P2/m", "property": "Mössbauer parameters", "of": {"nucleus": "193Ir"}, "method": {"name": "r²SCAN", "program": "dft", "known_error": "These runs use's own PAW data, which differ from the ground state's."}, "notes": ["Spin–orbit coupling is left out, which can move the gradients at and beside Ir. In our tests it moved some heavy elements' by next to nothing, and Bi's in Bi₂Se₃ by over half."], "values": {"sites": {"Ir": {"isomer_shift_mm_per_s": 3.33, "quadrupole_splitting_mm_per_s": -1.96, "Vzz_1e21_V_per_m2": -12.7, "asymmetry": 0.06, "Vzz_axis": "along a"}}}, "structure": {"cell": {"a": 6.998, "b": 3.955, "c": 7.026, "beta": 108.98}, "sites": [["Y", "2m", 0.2514, 0, 0.7667], ["Y", "2n", 0.24, 0.5, 0.2321], ["Ir", "1a", 0, 0, 0], ["Se", "1f", 0, 0.5, 0.5], ["S", "1e", 0.5, 0.5, 0], ["S", "1g", 0.5, 0, 0.5]], "relaxed_in": "r²SCAN", "starting_structure": "a calculated one from the Alexandria database"}, "ground_state": {"method": "r²SCAN", "program": "dft", "energy_above_hull_meV_per_atom": 45, "magnetic_order": "none", "kind_of_order_is_decided_in_this_method": false}, "notes_on_the_results": {"notes": ["The parameters are for atoms at rest. Velocities are for the γ ray of 73 keV. The splitting has the sign of eQVzz, for the ground level's tabulated quadrupole moment Q of +751 mb (Stone, IAEA, INDC(NDS)-0833, 2021).", "By Löwdin's projections in the DFT code, Ir's d orbitals hold 8.21 electrons, and dxy + dx²−y² − (dxz + dyz)/2 − dz² is +0.05, with z along the axis of Vzz. These counts move charge from anions to cations, so they compare only between sites with like neighbours, and to about 0.03 electron. A positive imbalance makes Vzz more positive, but uneven p orbitals, which aren't counted, often outweigh it.", "The isomer shift is against Ir metal, from the density at the nucleus by a straight line that is fitted to the measured shifts of 7 sites. So few sites make the known error itself unsure, and five of them are complex ions, which we calculated in salts of our own choice."]}, "run_times": {"this_property": ["r²SCAN single point with electric field gradients (8 atoms, 2,200 k-points): 89 s on 16 vCPUs (Intel Xeon).", "r²SCAN single point with electric field gradients on a coarser k-mesh as a check (8 atoms, 1,008 k-points): 2.1 min on 4 vCPUs (Intel Xeon).", "r²SCAN single point (8 atoms, 480 k-points): 12 s on 16 vCPUs (AMD EPYC).", "Together these used 35 vCPU-minutes."]}}